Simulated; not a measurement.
{"formula": "AgHfF5", "space_group": "Immm", "property": "effective masses", "method": {"name": "r²SCAN without spin–orbit coupling or phonons, as the bare bands' conductivity masses, averaged over each edge's carriers at 300 K", "program": "The DFT code and BoltzTraP2 26.3.1", "known_error": "We have no test on bands as narrow as its holes', whose masses depend strongly on the functional, and whose real carriers often hop as small polarons, while in our tests the electrons' masses of 12 semiconductors were 8% off HSE06's."}, "notes": ["A carrier's mass is the harmonic mean over directions.", "The distance to the next band is the least at one k-point, among the states within 0.1 eV of the edge.", "Coordinates of k are in the reciprocal axes of the conventional cell.", "The remaining notes are on the crystal's structure and ground state.", "r²SCAN puts Cu's and Ag's filled d levels too high, so such a compound's gap is typically 1 to 2 eV too narrow, and can close."], "values": {"electron_mass_mₑ": 0.65, "electron_masses_by_direction_mₑ": {"along c": 0.61, "along a": 0.67, "along b": 0.69}, "electron_density_of_states_mass_mₑ": 0.65, "effective_density_of_conduction_states_at_300_K_per_cm3": 1.3e+19, "conduction_bottom_at": "Γ", "distance_to_the_next_conduction_band_eV": 1.1, "hole_mass_mₑ": 3.2, "hole_masses_by_direction_mₑ": {"along c": 1.2, "along a": 9.5, "along b": 44}, "hole_density_of_states_mass_mₑ": 8.1, "effective_density_of_valence_states_at_300_K_per_cm3": 5.8e+20, "valence_top_at": "zone-boundary point k = (0.5, 0, 0.5)", "distance_to_the_next_valence_band_eV": 0.25}, "structure": {"cell": {"a": 4.124, "b": 6.981, "c": 8.601}, "sites": [["Ag", "2a", 0, 0, 0], ["Hf", "2c", 0.5, 0.5, 0], ["F", "2d", 0.5, 0, 0.5], ["F", "4h", 0, 0.284, 0.5], ["F", "4i", 0, 0, 0.2711]], "relaxed_in": "r²SCAN", "starting_structure": "a calculated one from the Alexandria database"}, "ground_state": {"method": "r²SCAN", "program": "dft", "energy_above_hull_meV_per_atom": 86, "magnetic_order": "none"}, "run_times": {"this_property": ["r²SCAN single point with band energies, 2 runs (7 atoms, 80 k-points): 12 s (bands at 78 k-points) and 21 s (bands at 260 k-points) on 4 vCPUs (AMD EPYC).", "r²SCAN single point with band energies, 3 runs (7 atoms, 80 k-points): from 5 s (bands at 320 k-points) to 9 s (bands at 295 k-points) on 16 vCPUs (AMD EPYC), summing to 21 s.", "BoltzTraP2, band interpolation and Boltzmann transport (7 atoms, 3 bands, 593 irreducible k-points): 8 s on 4 vCPUs (AMD EPYC).", "Together these used 8.3 vCPU-minutes."]}}